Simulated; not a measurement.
{"formula": "Pd9CuSb2", "space_group": "P4/mmm", "property": "Bader charges", "method": {"name": "r²SCAN, with Bader's analysis of the density", "program": "our DFT code", "known_error": "In our tests on over 100 crystals, our DFT code's and VASP's mean charges of an element differed by 0.01 e in the median, and by about 0.3 e at most, in perchlorates, where our DFT code's match a calculation with all the electrons."}, "notes": ["Sites are numbered by element in the order of the structure's list, and are given only where an element's atoms differ by 0.05 e or more.", "A Bader charge is not an oxidation state: in a salt it's usually smaller, and in an alloy it also counts how the atoms share the space.", "Our own script averages the atoms' charges, and gives any maximum of the density on a bond between two like atoms of a non-metal or metalloid to those atoms.", "Electrons between the atoms, as in an electride, count as an atom's unless the density has a maximum there.", "The values leave out spin–orbit coupling."], "values": {"mean_charges_e": {"Pd": -0.18, "Cu": 0.27, "Sb": 0.69}, "charges_of_unlike_sites_e": {"Pd1": -0.12, "Pd2": -0.18, "Pd3": -0.21, "Pd4": -0.19}, "mean_basin_volumes_Å3": {"Pd": 15.7, "Cu": 11.8, "Sb": 16.8}}, "structure": {"cell": {"a": 3.982, "c": 11.759}, "sites": [["Pd", "1a", 0, 0, 0], ["Pd", "2e", 0, 0.5, 0.5], ["Pd", "2g", 0, 0, 0.3327], ["Pd", "4i", 0, 0.5, 0.1584], ["Cu", "1c", 0.5, 0.5, 0], ["Sb", "2h", 0.5, 0.5, 0.3198]], "relaxed_in": "r²SCAN", "starting_structure": "a calculated one from the Alexandria database"}, "ground_state": {"method": "r²SCAN", "program": "our DFT code", "energy_above_hull_meV_per_atom": 36, "magnetic_order": "none"}, "run_times": {"this_property": ["Our DFT code, r²SCAN single point with Bader charges (12 atoms, 486 k-points): 33 s on 4 vCPUs (AMD EPYC)."]}}